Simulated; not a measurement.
{"formula": "MgTi5Co6", "space_group": "Immm", "property": "magnetic moments under pressure", "method": {"name": "r²SCAN, from cells of slightly less and more volume with the shape and atoms relaxed, at 0 K", "program": "dft", "known_error": "In our tests of r²SCAN on three strongly magnetic metals, the net moment's fall with pressure was within 12% of the measured one in two of them, but three times too small in YFe₂, and in 29 crystals whose d ln m/d ln V was 1 or more, another meta-GGA found no magnetic order in half, and typically differed by a factor of two in the rest."}, "notes": ["The remaining notes are on the crystal's structure and ground state.", "r²SCAN can give a metal moments that are too large, or that the real one lacks, and can choose the wrong order."], "values": {"log_moment_slope_with_log_volume": 1.97, "hydrostatic_bulk_modulus_GPa": 150}, "structure": {"cell": {"a": 4.222, "b": 5.98, "c": 12.658}, "sites": [["Mg", "2a", 0, 0, 0], ["Ti", "2d", 0.5, 0, 0.5], ["Ti", "4i", 0, 0, 0.3327], ["Ti", "4j", 0.5, 0, 0.1626], ["Co", "4h", 0, 0.2355, 0.5], ["Co", "8l", 0, 0.2575, 0.1721]], "relaxed_in": "r²SCAN", "starting_structure": "a calculated one from the Alexandria database"}, "ground_state": {"method": "r²SCAN", "program": "dft", "energy_above_hull_meV_per_atom": 0, "magnetic_order": "ferromagnetic"}, "notes_on_the_results": {"notes": ["With 2% less and more volume (steps of 0.02 in ln V), and the shape and atoms relaxed, in the same magnetic order, the pressure changes by +3.13 and −2.86 GPa, which is a bulk modulus of 150 GPa. Each 1% of volume changes a by 0.32%, b by 0.35% and c by 0.33%.", "The integral of the spin density's size, which is 0.94 μB per atom, changes by −3.91% when squeezed and by +3.98% when stretched, so d ln m/d ln V is 1.97. The net moment changes by −0.004 and +0.002 μB per formula unit."]}, "run_times": {"this_property": ["r²SCAN relaxation in a fixed cell, 6 runs (12 atoms, 540 k-points, spin-polarised): from 16 s (1 step) to 49 s (4 steps) on 16 vCPUs, summing to 3.3 min."]}}